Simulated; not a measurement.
{"step": "BH2OC(CH3)(CHC(CH3)(O))* → BHOC(CH3)(CHC(CH3)(O))* + H*", "face": "Mo(111)", "about": "Part of a network of reactions for the thermal atomic layer deposition of Mo on itself. The slab was cut from the crystal at rev-vdW-DF2's lattice (a = 3.149 Å), and is 9.7 Å thick, with its lowest 50% of atoms held. In rev-vdW-DF2 its surface energy is 8% above that of the lowest face that was tried, (110). In rev-vdW-DF2's tests of this slab with Cl, CO and an adatom, a finer k-mesh than the energies' moved an energy of adsorption by up to 0.03 eV (1.5%), a wider cell (where the site was the same) by 0.010 eV (0.6%), and more held layers by 0.06 eV (3.7%), where the percentages are of those energies' mean size.", "method": "Plane-wave PAW DFT in our DFT code. rev-vdW-DF2 made the structures and vibrations, from starts that learned potentials proposed, and r²SCAN+rVV10, optB88-vdW and RPBE are single points on those structures. optB88-vdW is close kin to rev-vdW-DF2, so their agreement shows little, and RPBE has no dispersion, so it binds large fragments too weakly. A star marks what is adsorbed. Each fragment is alone in its cell on a clean face, where a film that grows is crowded and rough. Energies are electronic, with no zero-point energy unless they say so. The slab is Mo84, with its lowest 42 atoms held, in a cell of 1.20 nm² by 27.5 Å, with a dipole correction. Its k-mesh is 2×2 shifted for structures and 3×3 shifted for energies, which are extrapolated from a Gaussian smearing of 0.2 eV. Each energy had a search for lower electronic states. rev-vdW-DF2's also tested for a magnet, and the other methods have spin only where it found one. Wavenumbers are with the slab held still, so by the reduced mass the stretch of a bond to one of its atoms is too low, by up to about half where that atom is much the lighter. Reactants and products are each at their lowest found, and apart, from runs that aren't among those timed here. Free molecules and solids were relaxed in rev-vdW-DF2 too, in cells and meshes of their own, and each method has one cutoff for them and the slab. Atoms count as bonded within 1.22 times the sum of their covalent radii plus 0.1 Å, and hollows of different stacking aren't told apart.", "search": "The learned potential PET-MAD began 18 scans and 40 guesses with the bonds half made, and refined the lowest, which it also tried at 24 other places. Another learned potential climbed from 32 copies of the lowest tops. DFT tried 1 of the lowest paths, and a lower one may exist. Moves between sites and conformers are taken to be faster than the step. One calculator jumped between all these structures, which is the likely cause of any warning on its trajectory's energy.", "known_errors": ["Against 15 barriers of small molecules on Ru, Rh, Ir and NiAl, derived from measurements (three are those of functionals that match molecular beams, one of them RPBE), the mean absolute error was 0.41 eV (46% of the mean size) in rev-vdW-DF2, 0.50 (55%) in r²SCAN+rVV10, 0.35 (39%) in optB88-vdW and 0.16 (18%) in RPBE. On average rev-vdW-DF2 put the 7 from the gas 0.56 eV (77%) too low, the 5 splittings on the surface 0.29 eV (31%) too low and the 3 recombinations 0.28 eV (22%) too high. In rev-vdW-DF2, 29 differences between them of over 0.2 eV (0.87 on average) were 58% off, and 86% had the right sign. So rev-vdW-DF2 missed our pass mark (0.2 eV and 25%, with differences under 50% off and 85% right in sign). RPBE met it. Trends between faces are barely tested. No measured case had a halogen, a precursor or a large ligand, or was on Mo or a silicide.", "A random 162 steps were searched again on PET-MAD alone, about three times as hard and from another seed. In rev-vdW-DF2 its top was over 0.1 eV lower (about 14% of a typical barrier) in 24, and that much higher in 11. Only 10 of the lower ones were converged saddles that lead to the products, and those were at most 0.5 eV lower.", "As a test of the program alone, VASP made r²SCAN+rVV10 single points on the same structures for 1099 steps of smaller fragments without spin. Its barriers differed from our DFT code's by a mean 0.004 eV (0.6% of their mean size), and by at most 0.03."], "outcome": "The top is a saddle that was converged on DFT's forces, with a negative curvature along its mode. DFT relaxations from its two sides gave the structures before and after it. Those could stop at 0.05 eV/Å, so either may be a shelf and no true minimum.", "top_above_the_reactants_eV": {"rev-vdW-DF2": 0.03, "r²SCAN+rVV10": -0.01, "optB88-vdW": 0.07, "RPBE": 0.01, "range": "0.08 eV, of values near zero (0.08 eV without RPBE)"}, "top_above_the_free_molecule_eV": {"rev-vdW-DF2": -2.98, "r²SCAN+rVV10": -3.49, "optB88-vdW": -2.79, "RPBE": -1.13, "range": "2.36 eV, 91% of their mean size (0.70 eV without RPBE)", "signs": "agree"}, "reaction_energy_eV": {"rev-vdW-DF2": -0.42, "r²SCAN+rVV10": -0.5, "optB88-vdW": -0.41, "RPBE": -0.47, "range": "0.09 eV, 20% of their mean size (0.09 eV without RPBE)", "signs": "agree"}, "rates": {"about": "By transition-state theory, at kT/h over the highest in free energy of the top and the two sides, with no tunnelling, diffusion or count of equivalent paths. Where two fragments meet, a constant is per site, and is to be multiplied by both coverages. The adsorbate's atoms vibrate harmonically on a rigid slab, with imaginary modes and those under 50 cm⁻¹ raised to that, which understates the entropy of what is loosely bound.", "°C": [200, 300, 400], "forward": {"rev-vdW-DF2_zero_point_change_to_the_top_eV": -0.06, "rev-vdW-DF2_prefactor_over_the_top_at_300_°C_per_s": "7.2e+12", "log10_rate_constant_per_s": {"rev-vdW-DF2": [13.0, 13.1, 13.1], "r²SCAN+rVV10": [13.0, 13.1, 13.1], "optB88-vdW": [12.7, 12.8, 12.8], "RPBE": [13.0, 13.1, 13.1], "range": [0.3, 0.3, 0.3], "range_without_RPBE": [0.3, 0.3, 0.3]}}, "backward": {"rev-vdW-DF2_zero_point_change_to_the_top_eV": -0.01, "rev-vdW-DF2_prefactor_over_the_top_at_300_°C_per_s": "3.3e+12", "log10_rate_constant_per_s": {"rev-vdW-DF2": [7.7, 8.6, 9.2], "r²SCAN+rVV10": [6.9, 7.9, 8.7], "optB88-vdW": [7.6, 8.5, 9.1], "RPBE": [7.2, 8.2, 8.9], "range": [0.8, 0.7, 0.5], "range_without_RPBE": [0.8, 0.7, 0.5]}}, "from_the_gas": {"about": "Of an ideal gas that is trapped at every collision, and then either leaves or takes this step, on 15 sites a nm².", "collisions_per_site_and_s_at_10_Pa": [7600.0, 6900.0, 6400.0], "log10_chance_per_collision": {"rev-vdW-DF2": [0.0, 0.0, 0.0], "r²SCAN+rVV10": [0.0, 0.0, 0.0], "optB88-vdW": [0.0, 0.0, 0.0], "RPBE": [0.0, 0.0, 0.0], "range": [0.0, 0.0, 0.0], "range_without_RPBE": [0.0, 0.0, 0.0]}}}, "in_rev-vdW-DF2": {"apart": {"BH2OC(CH3)(CHC(CH3)(O))*": "B to 4 Mo; H to 2 Mo; H to 1 Mo; O to 1 Mo (×2); C to 2 Mo; C to 1 Mo", "BHOC(CH3)(CHC(CH3)(O))*": "B to 4 Mo; H to 1 Mo; O to 1 Mo (×2); C to 2 Mo (×2)", "H*": "H to 2 Mo"}, "along_the_path": {"before": {"eV_against_the_top_on_the_structures_mesh": -0.01, "parting_B1–H3_Å": 1.41, "bonded": "B to 4 Mo; H to 1 Mo; H to 2 Mo; O to 1 Mo (×2); C to 2 Mo (×2)"}, "top": {"eV_against_the_top_on_the_structures_mesh": 0.0, "parting_B1–H3_Å": 1.59, "bonded": "B to 4 Mo; H to 1 Mo; H to 2 Mo; O to 1 Mo (×2); C to 2 Mo (×2)"}, "after": {"eV_against_the_top_on_the_structures_mesh": -0.5, "parting_B1–H3_Å": 3.03, "bonded": "B to 4 Mo; H to 1 Mo; H to 2 Mo; O to 1 Mo (×2); C to 2 Mo (×2)"}}, "at_the_top": {"bonds_to_the_slab_Å": {"B1–Mo(s)": [2.25, 2.36, 2.52, 2.58], "H2–Mo(s)": [1.9], "H3–Mo(s)": [1.93, 1.98], "O4–Mo(s)": [2.25], "C5–Mo(s)": [2.23, 2.51], "C10–Mo(s)": [2.48, 2.62], "O17–Mo(s)": [2.03]}, "own_bonds_Å": {"B1–H2": 1.35, "B1–O4": 1.45, "O4–C5": 1.47, "C5–C6": 1.52, "C5–C10": 1.5, "C10–C12": 1.41, "C12–C13": 1.5, "C12–O17": 1.31}, "bader_charge_e": -1.81, "bader_charges_e": {"B1": 0.8, "O4": -1.26, "C5": 0.1, "C6": 0.02, "C10": -0.25, "C12": 0.69, "C13": 0.02, "O17": -1.16}, "work_function_eV": {"clean": 4.27, "with_it": 3.88}, "d_band_centre_of_the_bonded_atoms_when_clean_eV": -0.15, "largest_move_of_a_slab_atom_Å": 0.14, "wavenumbers_cm-1": "226i 80 99 122 142 163 182 219 222 249 303 309 329 384 391 423 473 519 561 579 653 716 789 895 928 940 973 990 1027 1044 1058 1143 1151 1265 1318 1335 1338 1353 1378 1388 1404 1426 1442 1550 2872 2876 2890 2928 2952 3032 3057", "structure_Å": "B1 0.00 0.00 0.76; H2 0.22 -1.21 1.32; H3 -1.56 -0.20 1.00; O4 0.21 1.03 1.77; C5 1.35 1.95 1.67; C6 1.09 3.03 2.71; H7 1.86 3.80 2.67; H8 1.04 2.59 3.72; H9 0.11 3.53 2.53; C10 2.63 1.18 1.84; H11 2.48 0.20 2.32; C12 3.84 1.82 2.20; C13 4.94 1.12 2.92; H14 5.91 1.32 2.42; H15 5.02 1.54 3.94; H16 4.79 0.04 2.98; O17 4.03 3.09 1.95; Mo(s) 0.65 0.08 -1.50; Mo(s) -1.95 0.59 -0.71; Mo(s) -0.13 2.48 0.08; Mo(s) -1.04 -1.87 0.07; Mo(s) 2.37 2.03 -0.62; Mo(s) 3.24 -0.42 0.05; Mo(s) 4.07 3.98 0.12"}}, "notes": ["No barrier was sought between the gas and its adsorbed state."], "run_times": ["a search for a fragment's poses with the learned potential PET-MAD (101 atoms): 954 s on 16 vCPUs (Intel Xeon).", "a search for a step's saddles with the learned potential PET-MAD (101 atoms): 952 s on 16 vCPUs (AMD EPYC).", "rev-vdW-DF2 search for a saddle and its ends in our DFT code, with the learned potential PET-MAD choosing the steps (101 atoms): 794 s on 16 vCPUs (AMD EPYC).", "rev-vdW-DF2 relaxation of a slab in our DFT code (84 atoms): 71 s on 16 vCPUs (Intel Xeon).", "rev-vdW-DF2 single point on a slab in our DFT code, with a search for lower electronic states, 3 runs (84 to 101 atoms): 73 to 1,206 s each on 16 vCPUs (AMD EPYC, Intel Xeon).", "r²SCAN+rVV10 single point on a slab in our DFT code, with a search for lower electronic states, 2 runs (84 to 101 atoms): 220 to 280 s each on 16 vCPUs (AMD EPYC).", "optB88-vdW single point on a slab in our DFT code, with a search for lower electronic states, 2 runs (84 to 101 atoms): 70 to 182 s each on 16 vCPUs (AMD EPYC, Intel Xeon).", "RPBE single point on a slab in our DFT code, with a search for lower electronic states, 2 runs (84 to 101 atoms): 80 to 119 s each on 16 vCPUs (AMD EPYC).", "searches for saddles and their ends with a learned potential, and not DFT (101 atoms): 25 s on one shared H100.", "rev-vdW-DF2 force constants of an adsorbate by finite differences in our DFT code, 3 runs (101 atoms): 843 to 1,873 s each on 16 vCPUs (AMD EPYC, Intel Xeon)."]}